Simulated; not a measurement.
{"material": "I4/m Ta₄N₅(001) on Pnma TiSi(210)", "family": "joints between two conductors", "design": {"substrate": "TiSi", "film": "Ta4N5", "fit": 1}, "method": "One abrupt interface between two stoichiometric slabs in vacuum, at 0 K, with the film strained to the substrate. Indices are on the axes of each space group's standard setting. Each crystal was relaxed beforehand in r²SCAN+rVV10 in VASP. The learned potential PET-MAD ranked its faces and endings, and with D3 chose the arrangement, and but for magnetic metals and some other magnets set the film's thinning and inner displacements and each slab's far face, which DFT holds as they are. r²SCAN+rVV10 in our DFT code (PAW, 480 eV, dipole correction) relaxed up to 6 Å on each side of the interface, and the same atoms of each slab alone, for up to three pairs of endings. The values are those of the pair with the highest work of separation less the cost of its two cuts, which is the potential's less what the bare slabs gain in DFT.", "check_against_measurements": {"summary": "The works were compared with published values for 30 pairs. The 6 pairs of solid elements, whose values rest on estimated surface energies, were 0.27 J/m² off (root mean square), but the 24 of a metal on a carbide, nitride or boride, mostly measured as liquid drops and then raised by 28% (the median by which the solid metals' calculated surface energies exceed their liquids' measured surface tensions), were 1.3 J/m² too high on average, and their differences hardly beat predicting none (1.15 against 1.26 J/m²). The work functions of 41 faces, nearly all of elements, were 0.31 eV off, and 0.11 eV too low on average. Works between other compounds, and the distance, are unchecked. About a fifth of the library was added after this comparison: most of its magnets, ordered alloys and semimetals, every crystal of over 24 atoms, and those with Pr, Nd or a noble gas.", "properties": {"work of separation": {"bar": "missed, with an error in a change of 1.18 J/m², against a bar of 0.45 and 1.44 for predicting no change", "least_change_taken_as_resolved": "1.45 J/m²"}, "contact potential": {"bar": "missed, with an error in a change of 0.41 eV, against a bar of 0.30 and 0.82 for predicting no change", "least_change_taken_as_resolved": "0.45 eV"}}}, "warnings": ["Nothing tests how far the two crystals would react in time, or whether this interface could be grown. Other faces, endings or oxygen contents can give very different values."], "substrate": {"formula": "TiSi", "space_group": "Pnma", "lattice_lengths_A": [6.5, 3.627, 4.988], "face": "(210)", "cells_in_the_ending": 1, "outer_planes_before_relaxing": "Ti₂Si₂, Ti₂Si₂ at 0.7 Å, Ti₂Si₂ at 2.5 Å", "on_the_relaxed_bare_face": "each element's outermost atom lies at a depth of 0.0 Å for Si and 0.4 Å for Ti", "bare_work_function_eV": 4.48}, "film": {"formula": "Ta4N5", "space_group": "I4/m", "lattice_lengths_A": [6.849, 6.849, 4.263], "face": "(001)", "cells_in_the_ending": 1, "outer_planes_before_relaxing": "Ta₄N₅, Ta₄N₅ at 2.1 Å", "on_the_relaxed_bare_face": "each element's outermost atom lies at a depth of 0.0 Å for N and 0.3 Å for Ta", "note": "The lattice lengths are the unstrained crystal's, and the bare levels the strained film's.", "bare_work_function_eV": 2.88}, "fit": "2 cells of Ta₄N₅(001) on 2 of TiSi(210), with [1-10] along [1-20], in 97.2 Å² and 188 atoms; the film is strained by +3.0% and +0.6% in the plane and −0.8% along its normal", "values": {"work_of_separation_J_per_m2": 1.89, "shortest_distance_across_A": 1.84, "contact_potential_eV": -1.6}, "standard_errors": {}, "definitions": {"work_of_separation_J_per_m2": "The energy to part the interface into two relaxed slabs, with the film still strained.", "shortest_distance_across_A": "The shortest distance between an atom of the substrate and one of the film.", "contact_potential_eV": "The film's work function less the substrate's, on the bare faces that join."}, "search": ["the learned potential PET-MAD, with D3's dispersion, relaxed 32 placings, and has a work of separation of 1.94 J/m² for this one", "TiSi ends, before relaxing and in one cell of its face, in Ti₂Si₂, Ti₂Si₂ at 0.7 Å, Ti₂Si₂ at 2.5 Å", "Ta₄N₅ ends, before relaxing and in one cell of its face, in Ta₄N₅, Ta₄N₅ at 2.1 Å"], "other_endings": [], "bonding": "shortest distance across 1.84 Å (N–Si, the film's atom first); contacts within 1.17 times their covalent radii and 0.7 Å of both atoms' shortest: N–Si 2.1 per nm² at 1.84–1.87 Å, N–Ti 5.1 per nm² at 2.12–2.30 Å, Ta–Si 7.2 per nm² at 2.50–2.94 Å, Ta–Ti 7.2 per nm² at 2.82–3.34 Å", "structure": {"cell_A": [[0.0, 9.74, 0.0], [-9.976, 0.0, 0.0], [0.0, 0.0, 38.4]], "symbols": "Si Si Ti Ti Ti Ti Si Si Si Si Ti Ti Ti Ti Si Si Si Si Ti Ti Ti Ti Si Si Si Si Ti Ti Ti Ti Si Si Si Si Ti Ti Ti Ti Si Si Si Si Ti Ti Ti Ti Si Si Si Si Ti Ti Ti Ti Si Si Si Si Ti Ti Ti Ti Si Si Si Si Ti Ti Ti Ti Si Si Si Si Ti Ti Ti Ti Si Si Ta Ta Ta Ta N N N N N Ta Ta Ta Ta N N N N N Ta Ta Ta Ta N N N N N Ta Ta Ta Ta N N N N N Ta Ta Ta Ta N N N N N Ta Ta Ta Ta N N N N N Ta Ta Ta Ta N N N N N Ta Ta Ta Ta N N N N N Ta Ta Ta Ta N N N N N Ta Ta Ta Ta N N N N N Ta Ta Ta Ta N N N N N Ta Ta Ta Ta N N N N N", "substrate_atoms": 80, "positions_from_the_learned_potential_A": [[-3.23, 6.54, 7.54], [-4.25, 1.67, 7.54], [-4.38, 8.9, 7.98], [-3.11, 4.03, 7.98], [-0.65, 6.01, 8.4], [-1.85, 1.14, 8.4], [-1.83, 8.3, 8.26], [-0.66, 3.43, 8.26], [-3.16, 9.21, 10.13], [-4.33, 4.34, 10.13], [-4.33, 1.78, 10.21], [-3.15, 6.65, 10.21], [-0.62, 8.62, 10.72], [-1.88, 3.75, 10.72], [-1.75, 1.2, 10.9], [-0.75, 6.07, 10.9], [-3.22, 2.12, 12.52], [-4.27, 6.99, 12.52], [-4.35, 4.42, 12.66], [-3.13, 9.29, 12.66], [-0.64, 1.55, 13.16], [-1.85, 6.42, 13.16], [-1.78, 3.86, 13.32], [-0.71, 8.72, 13.28], [-3.18, 4.76, 15.05], [-4.29, 9.68, 14.94], [-4.33, 7.09, 15.08], [-3.12, 2.21, 15.1], [-0.62, 4.19, 15.64], [-1.87, 9.06, 15.53], [-1.77, 6.49, 15.84], [-0.69, 1.64, 15.7], [-3.33, 7.41, 17.48], [-4.18, 2.42, 18.41], [-4.31, 0.04, 17.48], [-3.12, 4.92, 17.88], [-0.44, 6.98, 18.17], [-1.69, 1.87, 18.01], [-1.79, 9.15, 17.98], [-0.58, 4.4, 18.42], [-8.22, 6.54, 7.54], [-9.24, 1.67, 7.54], [-9.36, 8.9, 7.98], [-8.1, 4.03, 7.98], [-5.64, 6.01, 8.4], [-6.84, 1.14, 8.4], [-6.82, 8.3, 8.26], [-5.65, 3.43, 8.26], [-8.14, 9.21, 10.13], [-9.32, 4.34, 10.13], [-9.32, 1.78, 10.21], [-8.14, 6.65, 10.21], [-5.6, 8.62, 10.72], [-6.87, 3.75, 10.72], [-6.73, 1.2, 10.9], [-5.74, 6.07, 10.9], [-8.2, 2.12, 12.52], [-9.25, 6.99, 12.52], [-9.34, 4.42, 12.66], [-8.12, 9.29, 12.66], [-5.63, 1.55, 13.16], [-6.84, 6.42, 13.16], [-6.78, 3.85, 13.2], [-5.69, 8.73, 13.25], [-8.21, 4.78, 14.86], [-9.26, 9.65, 14.94], [-9.36, 7.09, 15.09], [-8.07, 2.21, 15.07], [-5.61, 4.23, 15.31], [-6.85, 9.07, 15.45], [-6.77, 6.51, 15.64], [-5.6, 1.72, 15.87], [-8.14, 7.47, 17.33], [-9.24, 2.6, 17.38], [-9.22, 0.04, 17.53], [-8.11, 4.87, 17.29], [-5.82, 6.71, 17.96], [-6.91, 2.13, 18.2], [-6.7, 9.27, 17.89], [-5.58, 4.22, 17.64], [-7.24, 3.43, 30.57], [-5.46, 9.2, 30.57], [-8.43, 0.53, 30.56], [-4.27, 2.35, 30.56], [-6.35, 1.44, 30.86], [-3.46, 0.37, 30.79], [-9.23, 2.51, 30.79], [-5.27, 4.28, 30.81], [-7.43, 8.34, 30.82], [-7.26, 8.17, 28.61], [-5.44, 4.46, 28.61], [-3.22, 0.58, 28.61], [-9.49, 2.3, 28.61], [-1.36, 1.44, 28.56], [-8.34, 0.43, 28.6], [-4.37, 2.46, 28.6], [-5.31, 9.25, 28.61], [-7.39, 3.38, 28.61], [-7.22, 3.34, 26.49], [-5.48, 9.28, 26.49], [-8.27, 0.6, 26.49], [-4.44, 2.28, 26.49], [-6.35, 1.44, 26.47], [-3.42, 0.37, 26.49], [-9.28, 2.53, 26.49], [-5.25, 4.33, 26.49], [-7.45, 8.3, 26.49], [-7.25, 8.2, 24.37], [-5.48, 4.42, 24.37], [-3.26, 0.59, 24.39], [-9.44, 2.29, 24.37], [-1.36, 1.44, 24.39], [-8.38, 0.38, 24.37], [-4.33, 2.51, 24.41], [-5.26, 9.19, 24.38], [-7.45, 3.4, 24.38], [-7.28, 3.36, 22.25], [-5.46, 9.32, 22.23], [-8.25, 0.59, 22.25], [-4.49, 2.29, 22.31], [-6.38, 1.45, 22.29], [-3.4, 0.4, 22.29], [-9.3, 2.49, 22.21], [-5.29, 4.34, 22.23], [-7.41, 8.29, 22.23], [-7.41, 8.2, 20.12], [-5.56, 4.45, 20.13], [-3.26, 0.52, 20.2], [-9.34, 2.31, 20.05], [-1.35, 1.54, 20.19], [-8.47, 0.41, 20.1], [-4.31, 2.49, 20.29], [-5.13, 9.16, 20.24], [-7.38, 3.33, 20.11], [-2.25, 8.3, 30.57], [-0.48, 4.33, 30.57], [-3.45, 5.4, 30.56], [-9.26, 7.22, 30.56], [-1.36, 6.31, 30.86], [-8.45, 5.24, 30.79], [-4.24, 7.38, 30.79], [-0.28, 9.15, 30.81], [-2.45, 3.47, 30.82], [-2.27, 3.3, 28.61], [-0.45, 9.33, 28.61], [-8.21, 5.45, 28.61], [-4.5, 7.17, 28.61], [-6.35, 6.31, 28.56], [-3.35, 5.3, 28.6], [-9.36, 7.33, 28.6], [-0.32, 4.38, 28.61], [-2.4, 8.25, 28.61], [-2.23, 8.21, 26.49], [-0.49, 4.41, 26.49], [-3.28, 5.47, 26.49], [-9.43, 7.15, 26.49], [-1.36, 6.31, 26.47], [-8.41, 5.24, 26.49], [-4.3, 7.4, 26.49], [-0.26, 9.2, 26.49], [-2.47, 3.43, 26.49], [-2.25, 3.32, 24.4], [-0.46, 9.31, 24.39], [-8.23, 5.46, 24.37], [-4.47, 7.16, 24.38], [-6.35, 6.32, 24.38], [-3.42, 5.25, 24.38], [-9.3, 7.37, 24.38], [-0.27, 4.33, 24.4], [-2.45, 8.29, 24.43], [-2.22, 8.15, 22.36], [-0.47, 4.42, 22.31], [-3.24, 5.43, 22.27], [-9.38, 7.17, 22.25], [-1.33, 6.3, 22.35], [-8.37, 5.25, 22.22], [-4.3, 7.34, 22.29], [-0.27, 9.19, 22.28], [-2.43, 3.39, 22.33], [-2.33, 3.44, 20.27], [-0.49, 9.25, 20.2], [-8.36, 5.51, 20.07], [-4.14, 7.27, 20.2], [-6.27, 6.4, 20.07], [-3.42, 5.25, 20.13], [-9.49, 7.3, 20.11], [-0.29, 4.33, 20.25], [-2.39, 8.26, 20.29]], "relaxed_positions_A": [[-3.23, 6.54, 7.54], [-4.25, 1.67, 7.54], [-4.38, 8.9, 7.98], [-3.11, 4.03, 7.98], [-0.65, 6.01, 8.4], [-1.85, 1.14, 8.4], [-1.83, 8.3, 8.26], [-0.66, 3.43, 8.26], [-3.16, 9.21, 10.13], [-4.33, 4.34, 10.13], [-4.33, 1.78, 10.21], [-3.15, 6.65, 10.21], [-0.62, 8.62, 10.72], [-1.88, 3.75, 10.72], [-1.75, 1.2, 10.9], [-0.75, 6.07, 10.9], [-3.22, 2.12, 12.52], [-4.27, 6.99, 12.52], [-4.35, 4.42, 12.66], [-3.13, 9.29, 12.66], [-0.64, 1.55, 13.16], [-1.85, 6.42, 13.16], [-1.77, 3.86, 13.34], [-0.71, 8.73, 13.28], [-3.17, 4.79, 15.06], [-4.3, 9.72, 14.93], [-4.32, 7.13, 15.09], [-3.12, 2.24, 15.14], [-0.61, 4.23, 15.66], [-1.87, 9.12, 15.51], [-1.78, 6.53, 15.86], [-0.67, 1.68, 15.73], [-3.31, 7.44, 17.53], [-4.18, 2.43, 18.45], [-4.31, 0.07, 17.47], [-3.13, 4.95, 17.92], [-0.44, 7.02, 18.28], [-1.69, 1.91, 18.04], [-1.8, 9.18, 17.98], [-0.57, 4.44, 18.49], [-8.22, 6.54, 7.54], [-9.24, 1.67, 7.54], [-9.36, 8.9, 7.98], [-8.1, 4.03, 7.98], [-5.64, 6.01, 8.4], [-6.84, 1.14, 8.4], [-6.82, 8.3, 8.26], [-5.65, 3.43, 8.26], [-8.14, 9.21, 10.13], [-9.32, 4.34, 10.13], [-9.32, 1.78, 10.21], [-8.14, 6.65, 10.21], [-5.6, 8.62, 10.72], [-6.87, 3.75, 10.72], [-6.73, 1.2, 10.9], [-5.74, 6.07, 10.9], [-8.2, 2.12, 12.52], [-9.25, 6.99, 12.52], [-9.34, 4.42, 12.66], [-8.12, 9.29, 12.66], [-5.63, 1.55, 13.16], [-6.84, 6.42, 13.16], [-6.78, 3.85, 13.21], [-5.69, 8.73, 13.27], [-8.2, 4.81, 14.86], [-9.26, 9.68, 14.95], [-9.36, 7.12, 15.1], [-8.08, 2.25, 15.09], [-5.62, 4.28, 15.33], [-6.85, 9.12, 15.48], [-6.77, 6.56, 15.65], [-5.62, 1.75, 15.87], [-8.13, 7.53, 17.37], [-9.22, 2.66, 17.43], [-9.25, 0.1, 17.56], [-8.1, 4.93, 17.31], [-5.8, 6.78, 17.97], [-6.95, 2.25, 18.39], [-6.7, 9.36, 17.96], [-5.58, 4.25, 17.69], [-7.26, 3.39, 30.64], [-5.48, 9.17, 30.65], [-8.45, 0.5, 30.64], [-4.29, 2.31, 30.64], [-6.37, 1.41, 30.93], [-3.48, 0.33, 30.87], [-9.25, 2.47, 30.86], [-5.29, 4.25, 30.89], [-7.45, 8.31, 30.89], [-7.28, 8.13, 28.69], [-5.46, 4.42, 28.69], [-3.24, 0.54, 28.69], [-9.51, 2.27, 28.69], [-1.38, 1.41, 28.64], [-8.36, 0.39, 28.68], [-4.39, 2.43, 28.68], [-5.33, 9.22, 28.69], [-7.41, 3.35, 28.69], [-7.24, 3.31, 26.57], [-5.5, 9.25, 26.57], [-8.28, 0.57, 26.57], [-4.46, 2.25, 26.57], [-6.37, 1.41, 26.55], [-3.44, 0.33, 26.57], [-9.3, 2.49, 26.57], [-5.27, 4.3, 26.57], [-7.47, 8.27, 26.57], [-7.28, 8.2, 24.38], [-5.51, 4.38, 24.41], [-3.3, 0.57, 24.42], [-9.43, 2.26, 24.4], [-1.38, 1.42, 24.44], [-8.4, 0.34, 24.47], [-4.35, 2.48, 24.49], [-5.28, 9.17, 24.46], [-7.47, 3.36, 24.48], [-7.28, 3.35, 22.33], [-5.5, 9.29, 22.3], [-8.27, 0.57, 22.34], [-4.48, 2.27, 22.38], [-6.39, 1.43, 22.34], [-3.42, 0.34, 22.34], [-9.31, 2.48, 22.27], [-5.27, 4.33, 22.29], [-7.46, 8.25, 22.25], [-7.43, 8.18, 20.14], [-5.58, 4.48, 20.17], [-3.27, 0.5, 20.25], [-9.4, 2.28, 20.08], [-1.39, 1.53, 20.28], [-8.55, 0.38, 20.21], [-4.33, 2.49, 20.31], [-5.14, 9.13, 20.31], [-7.37, 3.28, 20.19], [-2.27, 8.26, 30.64], [-0.5, 4.3, 30.65], [-3.47, 5.37, 30.64], [-9.28, 7.18, 30.64], [-1.38, 6.28, 30.93], [-8.47, 5.2, 30.87], [-4.26, 7.34, 30.86], [-0.3, 9.12, 30.89], [-2.47, 3.44, 30.89], [-2.29, 3.26, 28.69], [-0.47, 9.29, 28.69], [-8.23, 5.41, 28.69], [-4.52, 7.14, 28.69], [-6.37, 6.28, 28.64], [-3.37, 5.26, 28.68], [-9.37, 7.3, 28.68], [-0.34, 4.35, 28.69], [-2.42, 8.22, 28.69], [-2.25, 8.18, 26.57], [-0.51, 4.38, 26.57], [-3.3, 5.44, 26.57], [-9.45, 7.12, 26.57], [-1.38, 6.28, 26.55], [-8.42, 5.2, 26.57], [-4.32, 7.36, 26.57], [-0.28, 9.16, 26.57], [-2.49, 3.4, 26.57], [-2.25, 3.31, 24.42], [-0.52, 9.26, 24.44], [-8.26, 5.41, 24.39], [-4.48, 7.13, 24.4], [-6.38, 6.29, 24.43], [-3.43, 5.23, 24.48], [-9.33, 7.33, 24.48], [-0.28, 4.31, 24.49], [-2.47, 8.25, 24.52], [-2.26, 8.14, 22.43], [-0.5, 4.39, 22.38], [-3.26, 5.39, 22.34], [-9.39, 7.16, 22.32], [-1.35, 6.28, 22.39], [-8.39, 5.22, 22.28], [-4.34, 7.33, 22.35], [-0.28, 9.17, 22.36], [-2.46, 3.35, 22.38], [-2.35, 3.4, 20.34], [-0.57, 9.33, 20.27], [-8.29, 5.49, 20.13], [-4.12, 7.25, 20.27], [-6.26, 6.42, 20.13], [-3.42, 5.23, 20.17], [-9.46, 7.32, 20.16], [-0.29, 4.33, 20.3], [-2.38, 8.22, 20.35]], "largest_force_eV_per_A": 0.06}, "run_times": ["structure search with the learned potential PET-MAD and D3 (188 atoms): 388 s on 16 vCPUs (AMD EPYC).", "r²SCAN+rVV10 relaxation of a slab in our DFT code, 3 runs (80 to 188 atoms): 49 to 447 s each on 16 vCPUs (AMD EPYC, Intel Xeon).", "r²SCAN+rVV10 single point of a slab in our DFT code (188 atoms): 206 s on 60 vCPUs (AMD EPYC).", "r²SCAN+rVV10 single point of a slab in our DFT code, 2 runs (80 to 108 atoms): 82 to 99 s each on 16 vCPUs (Intel Xeon)."]}